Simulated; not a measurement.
{"formula": "Pt8CuGa2", "space_group": "C2/m", "property": "plasma frequency and Fermi velocity", "method": {"name": "r²SCAN", "program": "The DFT code and BoltzTraP2 26.3.1", "known_error": "In our tests on 28 metals, its plasma frequencies missed the measured ones by 13% in the median and were mostly too high, most of all in the magnets Fe and FeSn, at 1.7 and 2.6 times the measured."}, "notes": ["BoltzTraP2 interpolated the bands from 7352 irreducible k-points. The sums over the Fermi surface are at 300 K, without spin–orbit coupling. The plasma frequency is Drude's, unscreened. All electrons are taken to have one mean free path λ, which isn't calculated. Correlations that make electrons heavier are left out."], "structure": {"cell": {"a": 13.899, "b": 3.981, "c": 6.19, "beta": 107.71}, "sites": [["Pt", "4i", 0.0971, 0, 0.4622], ["Pt", "4i", 0.1759, 0, 0.9307], ["Pt", "4i", 0.3519, 0, 0.784], ["Pt", "4i", 0.4559, 0, 0.2676], ["Cu", "2a", 0, 0, 0], ["Ga", "4i", 0.2799, 0, 0.3436]], "relaxed_in": "r²SCAN", "starting_structure": "a calculated one from the Alexandria database"}, "values": {"plasma_frequency_eV": 3.67, "rms_fermi_velocity_1e5_m_per_s": 3.1, "resistivity_times_mean_free_path_1e-16_ohm_m2": 14.1, "lowest_plasma_frequency_eV": 3.54, "highest_plasma_frequency_eV": 3.84, "resistivity_times_mean_free_path_along_best_axis_1e-16_ohm_m2": 12.5, "resistivity_times_mean_free_path_along_worst_axis_1e-16_ohm_m2": 16.2}, "ground_state": {"method": "r²SCAN", "program": "dft", "energy_above_hull_meV_per_atom": 79, "magnetic_order": "none"}, "notes_on_the_results": {"notes": ["The plasma frequency is 3.84 eV at 24° from c, 3.63 along b and 3.54 at 16° from [101], with a root mean square of 3.67. On their own k-mesh, these sums have 0.80 states per eV and atom at the Fermi level.", "The resistivity times λ is 12.5 × 10⁻¹⁶ Ω m² along b, 14.2 at 19° from [10−1] and 16.2 at 24° from [101], with a harmonic mean of 14.1."]}, "run_times": {"this_property": ["r²SCAN single point with band energies, 18 runs (11 atoms, 336 k-points): from 13 s (bands at 384 k-points) to 52 s (bands at 947 k-points) on 16 vCPUs, summing to 9.9 min.", "BoltzTraP2, band interpolation and Boltzmann transport, 4 runs (11 atoms, 8 bands): from 6 s (128 irreducible k-points) to 42 s (2,731 irreducible k-points) on 4 vCPUs (Intel Xeon), summing to 65 s.", "BoltzTraP2, band interpolation and Boltzmann transport (11 atoms, 8 bands, 7,352 irreducible k-points): 2.1 min on 32 vCPUs (AMD EPYC).", "Together these used 3.8 vCPU-hours."]}}